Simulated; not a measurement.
{"formula": "Na2CuHgF6", "space_group": "P2_1/c", "property": "effective masses", "method": {"name": "r²SCAN without spin–orbit coupling or phonons, as the bare bands' conductivity masses, averaged over each edge's carriers at 300 K", "program": "The DFT code and BoltzTraP2 26.3.1"}, "notes": ["A carrier's mass is the harmonic mean over directions.", "The distance to the next band is the least at one k-point, among the states within 0.1 eV of the edge.", "A density-of-states mass is that of one band with both spins which would hold as many carriers.", "The moments are held in their order, which a real crystal may have lost at 300 K. Another order, even of nearly the same energy, can halve or double a heavy mass.", "Values are capped at 50 mₑ. A heavier mass is only rough, and the interpolation's noise can make it far too light.", "Coordinates of k are in the reciprocal axes of the conventional cell.", "The remaining notes are on the crystal's structure and ground state.", "r²SCAN can choose the wrong magnetic order, or give one to a crystal that really has none."], "caution": "Some of these results are doubtful; see the notes after them.", "values": {"electron_mass_mₑ": 6.7, "electron_masses_by_direction_mₑ": {"along b": 3.3, "along a": 6.9, "normal to the ab plane": "over 50"}, "electron_density_of_states_mass_mₑ": 7.2, "effective_density_of_conduction_states_at_300_K_per_cm3": 4.8e+20, "conduction_bottom_at": "zone-boundary point k = (0.5, 0.5, 0)", "distance_to_the_next_conduction_band_of_its_spin_eV": 0.0, "distance_to_the_conduction_bottom_of_the_other_spin_eV": 0.35, "hole_mass_mₑ": 9.0, "hole_masses_by_direction_mₑ": {"at 3° from the normal to the ab plane": 5.0, "along b": 15, "at 3° from a": 15}, "hole_density_of_states_mass_mₑ": 5.5, "effective_density_of_valence_states_at_300_K_per_cm3": 3.3e+20, "valence_top_at": "Γ", "distance_to_the_next_valence_band_of_its_spin_eV": 0.0, "distance_to_the_valence_top_of_the_other_spin_eV": 0.31}, "structure": {"cell": {"a": 5.682, "b": 5.714, "c": 9.592, "beta": 120.17}, "sites": [["Na", "4e", 0.1998, 0.0653, 0.7251], ["Cu", "2a", 0, 0, 0], ["Hg", "2d", 0.5, 0, 0.5], ["F", "4e", 0.0945, 0.2128, 0.4423], ["F", "4e", 0.1776, 0.6695, 0.4087], ["F", "4e", 0.4116, 0.0776, 0.2627]], "relaxed_in": "r²SCAN", "starting_structure": "a calculated one from the Alexandria database"}, "ground_state": {"method": "r²SCAN", "program": "dft", "energy_above_hull_meV_per_atom": 26, "magnetic_order": "ferromagnetic", "kind_of_order_is_decided_in_this_method": false}, "notes_on_the_results": {"notes": ["Electrons, whose edge lies at the zone-boundary point k = (0.5, 0.5, 0): 3.34 mₑ along b, 6.88 along a and 210 normal to the ab plane, with a harmonic mean of 6.67. Their density-of-states mass, that of one band with both spins which would hold as many carriers as all their valleys do, is 7.15 mₑ. Two bands of one spin meet at the edge, to within 5 meV. The other spin's edge lies about 0.35 eV higher.", "HSE06 puts the conduction bottom at Γ, so the electrons' masses may differ from these.", "HSE06 puts the valence top at zone-boundary point k = (0.5, 0.5, −0.5), so the holes' masses may differ from these.", "The gap of these bands, 1.83 eV, is well under HSE06's, 4.15, but HSE06 can overstate the gaps of such compounds, so either may be the nearer.", "The remaining notes are on the crystal's structure and ground state.", "The magnetic order is undecided, since the lowest states are too close to rank with confidence.", "The gap depends on the order: in r²SCAN and on the same k-points, another state, with opposed spins and no net moment, has a gap that is 0.11 eV wider.", "Without a U, the gap in r²SCAN of a compound with moments on an open d shell can be several times too narrow."], "on_the_method": {"known_error": "We have no test on magnets or on bands as narrow as its electrons' and holes', whose masses depend strongly on the functional, and whose real carriers often hop as small polarons."}}, "run_times": {"this_property": ["r²SCAN single point with band energies, 6 runs (20 atoms, 160 k-points, spin-polarised): from 24 s (bands at 32 k-points) to 1.7 min (bands at 294 k-points) on 16 vCPUs (Intel Xeon), summing to 6.0 min.", "BoltzTraP2, band interpolation and Boltzmann transport (20 atoms, 8 bands, 349 irreducible k-points): 5 s on 4 vCPUs (AMD EPYC).", "Together these used 96 vCPU-minutes."]}}